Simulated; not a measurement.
{"formula": "AgCd2InS4", "space_group": "I-42m", "property": "point defect", "of": {"defect": "S vacancy"}, "method": {"name": "r²SCAN+rVV10 supercell at one k-point, searched from several starting structures in PBEsol, corrected for its size, and set against HSE06's band edges", "program": "VASP 6.6.1, with our DFT code for the band edges and the permittivity, and pydefect 0.10.1 for the correction", "known_error": "Seven anion vacancies' levels were 0.6 eV from measured ones on average; formation energies were 0.5 eV off for Schottky and Frenkel pairs, nearly all in halides, and a like calculation of neutral oxygen vacancies was 0.8 eV off."}, "notes": ["Charges from +2 to −2 were calculated, in a supercell of 48 atoms whose images lie 10.9 Å apart. There, at one mean-value k-point, away from Γ, VASP relaxed 13 defect structures with PBEsol, and then, with r²SCAN+rVV10, the best at each charge that the defect held. A relaxation stops, often at its first step in the second functional, once it is predicted to gain under 4 meV more in the first or 8 meV in the second, and that gain is counted. One that runs out of steps may have up to 50 meV left. The size correction (after Kumagai and Oba) uses a static permittivity of 9.1 to 9.3 by axis.", "Only the nearest neighbours are listed, so longer bonds may be left out.", "The remaining notes are on the crystal's structure and ground state.", "r²SCAN+rVV10 puts Cu's and Ag's filled d levels too high, so such a compound's gap is typically 0.6 to 1.1 eV too narrow, and can close."], "caution": "Some of these results are doubtful; see the notes after them.", "values": {"host_band_gap_eV": 1.76, "stable_charges": [2, 0], "transition_levels": [{"charges": "+2/0", "above_valence_band_eV": 0.54, "below_conduction_band_eV": 1.22}], "formation_energy_with_fermi_level_at_valence_band_top_eV": {"+2": 0.95, "0": 2.04, "-1": 4.13, "-2": 6.43}, "formation_energy_with_fermi_level_in_mid_gap_eV": 2.04, "growth_for_these_energies": {"favours_the_defect": "most", "chemical_potentials_from_elements_at_0_K_eV": {"S": -0.32}, "in_equilibrium_with": ["elemental Ag", "solid CdS from the Materials Project", "solid CdIn₂S₄ from the Materials Project"]}, "opposite_growth": {"chemical_potentials_from_elements_at_0_K_eV": {"S": -0.08}, "in_equilibrium_with": ["solid CdS from the Materials Project", "solid CdIn₂S₄ from the Materials Project", "solid AgS₂ (structure by analogy)"], "adds_to_formation_energy_eV": 0.24}}, "structure": {"cell": {"a": 5.864, "c": 11.463}, "sites": [["Ag", "2a", 0, 0, 0], ["Cd", "4d", 0, 0.5, 0.25], ["In", "2b", 0, 0, 0.5], ["S", "8i", 0.2444, 0.2444, 0.377]], "relaxed_in": "r²SCAN+rVV10", "starting_structure": "a calculated one from the Alexandria database"}, "ground_state": {"method": "r²SCAN+rVV10", "program": "our DFT code", "energy_above_hull_meV_per_atom": 5, "magnetic_order": "none"}, "notes_on_the_results": {"notes": ["Aligned by the mean electrostatic potential, HSE06's valence-band top lies 0.43 eV below r²SCAN+rVV10's, and its conduction-band bottom 0.25 eV above r²SCAN+rVV10's, whose gap is 1.07 eV with the supercell's settings. Unless it is said below, a deep level stays put while those edges move, so its depth changes by that edge's shift.", "The level (+2/0) takes more than one electron at once (negative U), and there the charge +1 lies 0.42 eV higher with its electron self-trapped (and its self-interaction taken out). No negative state was found to be stable in the gap (though the crossing (0/−1) lies only 0.34 eV inside the conduction band).", "At a charge of +2, its nearest In (at first 2.47 Å away) moves about 0.7 Å outwards, its 2 nearest Cd (at first 2.53 Å away) move about 0.65 Å outwards, and its nearest Ag (at first 2.55 Å away) moves about 0.6 Å outwards. At a charge of 0, one Ag atom nearby moves 1.0 Å towards the site, and then has 3 S at 2.78 to 2.83 Å, 1 In at 2.88 Å and 2 Cd at 2.98 to 3.05 Å.", "These energies put the crystal 5 meV per atom above its competing phases of other formulas, which is within the functional's error, so it is taken as level with them, which narrows the chemical potentials' range or fixes them.", "The following capture's numbers are only for information, and aren't settled, since one of its two states is never stable. At a charge of +1 the defect can capture a hole from the valence-band top, which frees 0.96 eV. The atoms then move, by 10.3 amu^½ Å in mass-weighted distance, and give 0.82 eV to phonons, so the emission peaks at 0.15 eV. Of that relaxation, 0.10 eV is the correction for the cell's size, mostly for the ions' polarisation beyond it. The motion and its forces are only those within the cell. By the forces that set off that motion, the phonons' mean energy is 14 meV, and so the Huang–Rhys factor is 58. That makes the band 0.25 eV wide at half its height in the cold, and 0.49 eV at 300 K. The two states' parabolas cross 0.01 eV up, which is the classical barrier to capture without light. Any error in HSE06's gap passes into these energies. This capture is at the level (+2/+1), 0.96 eV above the valence-band top and 0.80 eV below the conduction-band bottom. That isn't among the levels above, since the state at a charge of +1 misses being stable by 0.42 eV where it comes nearest. In that state the electron traps itself. 34% of its orbital is on one In, with 31% in all on three S nearby. The In's 3 bonds to S, of 2.39 Å, lengthen by 0.12 Å. The In moves 0.90 Å relative to those neighbours.", "With the Fermi level at the valence-band top, the formation energy is 1.92 eV at a charge of +1. By these runs that charge is never stable."]}, "run_times": {"this_property": ["Our DFT code, r²SCAN single point, 2 runs (8 atoms): 9 s (75 k-points) and 10 s (200 k-points) on 4 vCPUs (AMD EPYC).", "Our DFT code, r²SCAN single point with band energies, 3 runs (8 atoms): from 7 s (75 k-points, bands at 3 k-points) to 15 s (75 k-points, bands at 49 k-points) on 4 vCPUs (AMD EPYC), summing to 32 s.", "Our DFT code, HSE06 single point (8 atoms, 75 k-points): 25 s on 16 vCPUs (AMD EPYC).", "Our DFT code, r²SCAN DFPT Γ-point phonons, permittivity and Born charges with their ground state (8 atoms, 147 k-points, 8×8×8 k-mesh for the density and further k-points of its own for the field's response): 71 s on 16 vCPUs (AMD EPYC).", "pydefect, finite-size charge corrections, 17 runs: 2 to 4 s each on 4 vCPUs, summing to 38 s.", "Its runs, timed or not, include those on the perfect crystal, and any on an element, but not those behind its hull of competing phases."]}}